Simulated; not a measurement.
{"formula": "Na2RhP2", "space_group": "P4/mbm", "property": "plasma frequency and Fermi velocity", "method": {"name": "r²SCAN", "program": "The DFT code and BoltzTraP2 26.3.1", "known_error": "In our tests on 28 metals, its plasma frequencies missed the measured ones by 13% in the median and were mostly too high, most of all in the magnets Fe and FeSn, at 1.7 and 2.6 times the measured."}, "notes": ["BoltzTraP2 interpolated the bands from 125 irreducible k-points. The sums over the Fermi surface are at 300 K, without spin–orbit coupling. The plasma frequency is Drude's, unscreened. All electrons are taken to have one mean free path λ, which isn't calculated. Correlations that make electrons heavier are left out."], "values": {"plasma_frequency_eV": 3.55, "rms_fermi_velocity_1e5_m_per_s": 6.04, "resistivity_times_mean_free_path_1e-16_ohm_m2": 24.0, "lowest_plasma_frequency_eV": 2.32, "highest_plasma_frequency_eV": 4.03, "resistivity_times_mean_free_path_along_best_axis_1e-16_ohm_m2": 19.0, "resistivity_times_mean_free_path_along_worst_axis_1e-16_ohm_m2": 51.0}, "structure": {"cell": {"a": 5.994, "c": 4.741}, "sites": [["Na", "4g", 0.1812, 0.6812, 0], ["Rh", "2b", 0, 0, 0.5], ["P", "4h", 0.3693, 0.8693, 0.5]], "relaxed_in": "r²SCAN", "starting_structure": "a calculated one from the Open Quantum Materials Database"}, "ground_state": {"method": "r²SCAN", "program": "dft", "energy_above_hull_meV_per_atom": 0, "magnetic_order": "none"}, "notes_on_the_results": {"notes": ["The plasma frequency is 4.03 eV in the ab plane and 2.32 along c, with a root mean square of 3.55. On their own k-mesh, these sums have 0.23 states per eV and atom at the Fermi level.", "The resistivity times λ is 19.0 × 10⁻¹⁶ Ω m² in the ab plane and 51.0 along c, with a harmonic mean of 24.0."]}, "run_times": {"this_property": ["r²SCAN single point with band energies (10 atoms, 250 k-points, bands at 58 k-points): 10 s on 4 vCPUs (Intel Xeon).", "r²SCAN single point with band energies, 2 runs (10 atoms, 250 k-points): 4 s (bands at 125 k-points) and 13 s (bands at 320 k-points) on 16 vCPUs (Intel Xeon).", "BoltzTraP2, band interpolation and Boltzmann transport, 2 runs (10 atoms, 2 bands): 4 s (58 irreducible k-points) and 5 s (125 irreducible k-points) on 4 vCPUs (AMD EPYC).", "Together these used 5.8 vCPU-minutes."]}}